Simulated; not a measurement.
{"formula": "Li3Tl2RhO6", "space_group": "C2/m", "property": "electric field gradients and quadrupole couplings", "method": {"name": "r²SCAN", "program": "dft", "known_error": "In our tests on 74 crystals, 83 quadrupole couplings of various elements lay typically 10% from the measured ones, and within 25% four times in five, though small ones can be far off."}, "notes": ["The gradients are for atoms at rest. Vzz is the tensor's principal value of largest size. A coupling is the size of eQVzz/h, for the isotope's tabulated quadrupole moment Q (Stone, IAEA, INDC(NDS)-0833, 2021). A site's number counts its element's sites in the structure's order.", "Spin–orbit coupling is left out, which can move the gradients at and beside Tl. In our tests it moved some heavy elements' by next to nothing, and Bi's in Bi₂Se₃ by over half.", "We haven't compared a gradient at Tl with measurement, so the known error doesn't cover it."], "caution": "Some of these results are doubtful; see the notes after them.", "values": {"sites": {"Li1": {"Vzz_1e21_V_per_m2": -0.12, "asymmetry": 0.9, "Vzz_axis": "at 54° to its shortest bond (to O)", "isotope": "7Li", "quadrupole_coupling_size_MHz": 0.116, "highest_NQR_line_MHz": 0.065}, "Li2": {"Vzz_1e21_V_per_m2": -0.177, "asymmetry": 0.61, "Vzz_axis": "at 82° to its shortest bond (to O)", "isotope": "7Li", "quadrupole_coupling_size_MHz": 0.171, "highest_NQR_line_MHz": 0.091}, "Tl": {"Vzz_1e21_V_per_m2": 16.5, "asymmetry": 0.22}, "Rh": {"Vzz_1e21_V_per_m2": -1.02, "asymmetry": 0.93}, "O1": {"Vzz_1e21_V_per_m2": -4.1, "asymmetry": 0.94, "isotope": "17O", "quadrupole_coupling_size_MHz": 2.54, "highest_NQR_line_MHz": 0.678}, "O2": {"Vzz_1e21_V_per_m2": 3.81, "asymmetry": 0.72, "isotope": "17O", "quadrupole_coupling_size_MHz": 2.36, "highest_NQR_line_MHz": 0.654}}}, "structure": {"cell": {"a": 5.537, "b": 10.101, "c": 5.105, "beta": 107.6}, "sites": [["Li", "2a", 0, 0, 0], ["Li", "4g", 0, 0.3769, 0], ["Tl", "4h", 0, 0.1703, 0.5], ["Rh", "2d", 0, 0.5, 0.5], ["O", "4i", 0.2629, 0, 0.7368], ["O", "8j", 0.213, 0.3556, 0.7371]], "relaxed_in": "r²SCAN", "starting_structure": "a calculated one from the Alexandria database"}, "ground_state": {"method": "r²SCAN", "program": "dft", "energy_above_hull_meV_per_atom": 13, "magnetic_order": "none"}, "notes_on_the_results": {"notes": ["Where the asymmetry is near 1, Vzz's sign and axis say little.", "The remaining notes are on the crystal's structure and ground state.", "In our tests on compounds of Rh, Ir, Pd, Pt or Au with oxygen or a halogen, so narrow a gap in r²SCAN was typically 45 to 65% narrower than HSE06's, which may itself be too wide."]}, "run_times": {"this_property": ["r²SCAN single point with electric field gradients (12 atoms, 288 k-points): 23 s on 4 vCPUs (Intel Xeon)."]}}